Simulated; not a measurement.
{"property": "adsorption energy", "adsorbate": "SnCl4", "adsorbate_name": "tin tetrachloride", "adsorbate_formula": "Cl4Sn", "surface": "bare W(110)", "series": ["Adsorption of the compounds MCl4 on bare W(110), changing the central atom M", "Adsorption of SnCl4 on the close-packed faces of bare metals, changing the metal", "Adsorption of SnCl4 on the metals, nitrides and oxides that meet in selective deposition, changing the surface"], "definition": "The energy of the slab with one adsorbate, less those of the relaxed clean slab and the free adsorbate, so that a negative one means binding. It has no zero-point, thermal or spin–orbit term.", "method": "Plane-wave PAW DFT, with a dipole correction and Gaussian smearing of 0.2 eV, extrapolated to none. r²SCAN+rVV10 relaxed the slabs at a cutoff of 570 eV with a Γ-centred 3×3 mesh. rev-vdW-DF2 and vdW-DF2 each relaxed the lowest structure and its references again, with no search of its own (so a looser form may be lower in it) and with the slab scaled to its own lattice, at 510 eV (570 for vdW-DF2). The free adsorbate is in a box, at Γ with 0.01 eV of smearing. The DFT code's cutoffs are the middle of a smooth edge, and its single points have its search for lower electronic states. The slab's runs have no spin.", "slab": "The slab was cut from the bulk crystal, with 4 atomic layers. The lowest 2 are held at the bulk's places. Its cell has 64 W, and one adsorbate on one side, which is 0.88 per nm².", "search": "The learned potential PET-MAD with D3 and another learned potential proposed poses from 208 starts and 48 further moves. DFT took a few steps in 8 trials, and went on to relax 3. The search was for the whole molecule, and didn't look for its reactions, whose products may lie much lower. Starts were put in contact, so a barrier may lie between the gas and a structure here.", "known_errors": "Against 21 measured energies of atoms, CH₃, CO and NO on late transition metals, most at a higher coverage than ours, r²SCAN+rVV10 failed our check. It missed them by 0.55 eV on average (23% of their mean), always binding too strongly, and changes between like cases by 0.14 eV (38%). The other methods' errors in the energies were 20% in rev-vdW-DF2, 8% in vdW-DF2 and 8% in RPBE. For CO and NO alone r²SCAN+rVV10's error was 51%, and it put CO on another site on 4 of 5 metals where it is measured on top. None of those adsorbates had Cl or Sn. Against the RPA on its own structures, on Cu, Ru, Mo and TiN, r²SCAN+rVV10 bound molecules more strongly by 0.42 eV on average (44%, in 38 cases), and atoms and radicals by 0.45 eV (12%, in 17). rev-vdW-DF2 did so by 21% and 13%. In 70 random cases, two searches that were at least as thorough as this one differed by over 0.05 eV in five (by up to 1.2 eV, or about 50%), and in a sixth only one of them found a minimum with the molecule whole. So a lower structure is missed in a few per cent or more. In 25 cases, 1.3 to 2 times the area moved the energy by 0.02 eV on average (1%), and 0.19 at most. On ten metallic faces two more held layers moved CO's and O's energies by 0.06 eV on average (2%), and by 0.13 at most.", "outcome": "No start stayed whole when DFT relaxed it, even one that began with no bond to the surface, so there is no value for the whole adsorbate. The rest is for the lowest product of those starts or of the same at other sites, which needn't be the lowest that there is.", "energy_of_that_product_eV": {"r²SCAN+rVV10": -8.15, "rev-vdW-DF2": -7.68, "vdW-DF2": -6.03}, "agreement": "The 3 functionals agree on the sign. They span 2.12 eV, or 26% of r²SCAN+rVV10's value.", "in_r²SCAN+rVV10": {"geometry": {"about": "A bond here is a distance within 0.4 Å of the sum of two covalent radii, or 0.3 Å with H.", "binding": "It is split into Sn (bonded to the surface's W) and 4 × Cl (bonded to the surface's W). Within the adsorbate 4 Sn–Cl bonds opened.", "bonds_to_the_surface": {"adsorbate Sn (which had bonds to 4 Cl) to surface W": {"ang": [2.73, 2.83, 3.08, 3.14], "bond_index_ICOBI": [0.64, 0.55, 0.39, 0.35]}, "adsorbate Cl (which had bonds to 1 Sn) to surface W": {"ang": [2.46, 2.48, 2.49, 2.52, 2.53, 2.54, 2.55, 2.57, 2.57, 2.59, 2.61, 2.65], "bond_index_ICOBI": [0.38, 0.36, 0.35, 0.32, 0.32, 0.31, 0.3, 0.29, 0.29, 0.28, 0.27, 0.24]}}, "height_of_its_lowest_Cl_over_the_outermost_W_ang": 1.9, "largest_move_in_the_slab_but_for_H_ang": {"W": 0.12}, "shortest_distance_to_its_periodic_images_ang": 3.88}, "rVV10's_term_within_the_whole_eV": -0.95, "bader_charges_e": {"net_on_the_adsorbate's_atoms": -2.51, "at_its_closest_bonds_before_and_after": {"adsorbate Cl (which had bonds to 1 Sn)": [-0.52, -0.63], "adsorbate Sn (which had bonds to 4 Cl)": [2.08, 0.01], "surface W": [-0.06, -0.07]}}, "dipole_of_the_free_adsorbate_debye": 0.0, "work_function_clean_and_covered_eV": [4.99, 4.57], "d_band_centre_of_the_clean_site_from_the_fermi_level_eV": {"W": 0.0}, "other_relaxed_structures": [{"binding": "It is split into Sn (bonded to the surface's W) and 4 × Cl (bonded to the surface's W). Within the adsorbate 4 Sn–Cl bonds opened.", "energy_from_the_same_zero_eV": -7.41}], "structure": {"about": "In Å, from the slab's nearest atom, with z along the outward normal.", "cell_ang": [[10.951, 0.0, 0.0], [-3.65, 10.325, 0.0], [0.0, 0.0, 28.0]], "adsorbate": ["Sn -0.10 -4.02 2.26", "Cl 1.30 -0.77 1.94", "Cl 3.17 -6.04 1.94", "Cl 1.18 -8.71 1.91", "Cl -4.00 -6.93 1.92"], "nearest_atoms_of_the_slab": ["W 0.00 0.00 0.00", "W -0.07 -7.76 0.00", "W -2.68 -7.82 0.01", "W 1.77 -5.12 0.07", "W 4.52 -5.16 0.00", "W 2.77 -0.05 0.00", "W 0.94 -10.40 0.01", "W -5.46 -7.79 -0.01", "W 2.80 -7.78 0.08", "W -3.69 -5.19 0.03", "W 0.96 -2.59 0.05", "W -0.94 -5.25 -0.03", "W -1.82 -2.62 0.03", "W 3.71 -2.63 -0.04"]}}, "as_the_other_functionals_relaxed_it": {"rev-vdW-DF2": {"lattice_longer_by_percent": 0.3, "bond_from_its_Sn_to_W_ang": 2.75}, "vdW-DF2": {"lattice_longer_by_percent": 2.7, "bond_from_its_Sn_to_W_ang": 2.83}}, "orbital_levels_from_the_vacuum_eV": {"about": "An empty level within 1.2 eV of the vacuum is left out.", "r²SCAN+rVV10": {"free_adsorbate": {"highest_filled": -8.68, "lowest_empty": -3.93}}}, "runs_below": "They are those on the slab with its adsorbate, and any that ran out of memory. The references' had like inputs, and are left out with their warnings. The first steps were stopped after six on purpose, which the DFT code can call a failure.", "run_times": ["relaxations with a learned potential, and not DFT (69 atoms): 31 s on one shared H100.", "search for poses with the learned potential PET-MAD-S 1.6.0 and D3 (69 atoms): 472 s on 16 vCPUs (Intel Xeon).", "r²SCAN+rVV10 first steps from several poses in the DFT code, 3 runs (69 atoms): 231 to 1,129 s each on 8 vCPUs (AMD EPYC).", "r²SCAN+rVV10 relaxation, 2 runs (69 atoms): 500 to 1,891 s each on 8 vCPUs (AMD EPYC).", "run in the DFT code that needed more memory, 2 runs: 329 to 548 s each on 8 vCPUs (AMD EPYC).", "r²SCAN+rVV10 single point (69 atoms): 317 s on 16 vCPUs (AMD EPYC).", "r²SCAN+rVV10 single point (69 atoms): 284 s on 8 vCPUs (AMD EPYC).", "rev-vdW-DF2 relaxation (69 atoms): 122 s on 8 vCPUs (AMD EPYC).", "rev-vdW-DF2 single point (69 atoms): 114 s on 8 vCPUs (AMD EPYC).", "vdW-DF2 relaxation (69 atoms): 256 s on 8 vCPUs (AMD EPYC).", "vdW-DF2 single point (69 atoms): 130 s on 16 vCPUs (Intel Xeon)."]}